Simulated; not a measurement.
{"formula": "Bi2SbS4Br", "space_group": "C2/m", "property": "refractive index and optical absorption", "method": {"name": "r²SCAN+rVV10 by independent particles, moved to HSE06's gap, without excitons, local fields, phonons or spin–orbit coupling", "program": "dft", "known_error": "In our tests on 54 crystals with direct gaps over 1.2 eV, it missed the refractive index measured below the gap by 3% on average, while Abbe numbers were about a quarter too high, and absorption near the edge was often only half the measured."}, "notes": ["If p, d or f levels of Bi and Sb form a band edge, spin–orbit coupling mixes them, which can shrink the spread between polarisations.", "The onsets share the error of HSE06's gap. In our tests on 56 compounds of Tl, Pb or Bi, HSE06 without spin–orbit coupling missed the measured gap by 0.5 eV on average, and was usually too wide.", "Coordinates of k are in the reciprocal axes of the conventional cell.", "The remaining notes are on the crystal's structure and ground state.", "Without spin–orbit coupling, the gap in r²SCAN+rVV10 of a compound of Pb, Bi or Po can be far wider than the real one, as it is in PbTe and Bi₂Te₃.", "With spin–orbit coupling a gap in r²SCAN+rVV10 is usually too narrow, so it needn't be nearer the real one than the gap without."], "caution": "Some of these results are doubtful; see the notes after them.", "structure": {"cell": {"a": 12.74, "b": 3.976, "c": 8.444, "beta": 113.22}, "sites": [["Bi", "4i", 0.2082, 0, 0.7216], ["Sb", "2a", 0, 0, 0], ["S", "4i", 0.1648, 0, 0.3273], ["S", "4i", 0.369, 0, 0.0551], ["Br", "2d", 0, 0.5, 0.5]], "relaxed_in": "r²SCAN+rVV10", "starting_structure": "a calculated one, made by putting other elements into a structure from the Materials Project or the Crystallography Open Database and relaxing it with the learned potential PET-OMat"}, "values": {"refractive_index_at_long_wavelengths": 3.74, "electronic_permittivity": 14.0, "refractive_index_at_589_nm": 4.16, "refractive_index_at_589_nm_by_polarisation": {"nearly perpendicular to the ab plane": 3.88, "along b": 4.14, "at 4° from a": 4.49}, "birefringence_at_long_wavelengths": 0.275, "birefringence_at_589_nm": 0.615, "abbe_number": null, "onset_of_direct_absorption_at_1_per_μm_eV": 1.18, "onset_above_band_gap_eV": 0.57, "onset_of_direct_absorption_at_10_per_μm_eV": 1.58, "direct_absorption_at_589_nm_per_μm": 20, "efficiency_of_an_ideal_solar_cell_0.5_μm_thick_by_direct_absorption_percent": 12.5}, "ground_state": {"method": "r²SCAN+rVV10", "program": "dft", "energy_above_hull_meV_per_atom": 29, "magnetic_order": "none"}, "notes_on_the_results": {"notes": ["Every transition is moved up by 0.30 eV, which makes the least direct gap 1.10 eV, as in HSE06. The band gap in HSE06 is 0.61 eV, and without phonons nothing is absorbed between the two.", "The transition across r²SCAN+rVV10's least direct gap, at the zone-boundary point k = (1, 0, −0.5), is allowed: its Kane energy 2|p|²/m is 1.38 eV, as a mean over polarisations.", "Some polarisation reaches 1 per μm at 1.13 eV, and at 1.38 eV all of them do, a spread of 0.25 eV. The first polarisation lies nearly perpendicular to the bc plane and the last along b, 90° apart.", "Up to 8 eV, the mean ε₂, smoothed by 0.1 eV, has a peak of 21 at 3.7 eV.", "Light of 589 nm lies above the direct gap, so the index there is the real part of a complex one, which we haven't tested and which can change fast with the wavelength. The mean index doesn't rise from 656 nm to 486, where it is 4.24 and 4.12, so it has no Abbe number.", "Sunlight (AM1.5G) offers 61.9 mA/cm² above the band gap of 0.61 eV, of which a film 500 nm thick on a mirror, with no reflection at its front, absorbs 41.1 by direct transitions. With only the radiative loss of a perfect absorber with that gap, a film's efficiency would be 12.5%. With so indirect a gap a real film also absorbs with a phonon's help, as silicon does, and could be far more efficient.", "Spin–orbit coupling, which is left out, narrows the least direct gap by 0.35 eV, and may move the onsets by as much. A solar cell's efficiency could be far from this one.", "Spin–orbit coupling may invert these bands, which would make this spectrum's edge false."]}, "run_times": {"this_property": ["HSE06 single point with band energies (8 atoms, 108 k-points, bands at 4 k-points): 44 s on 16 vCPUs (Intel Xeon).", "r²SCAN+rVV10 single point with independent-particle optics (8 atoms, 200 k-points, 100-point k-mesh for the optics, 75 bands, k·p interpolation between the k-points): 55 s on 4 vCPUs (Intel Xeon).", "r²SCAN+rVV10 single point with independent-particle optics (8 atoms, 200 k-points, 1 k-point for the optics, 13 empty bands): 38 s on 4 vCPUs (Intel Xeon).", "Together these used 18 vCPU-minutes."]}}